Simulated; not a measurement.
{"formula": "Zr4TaZn5", "space_group": "P4/mmm", "property": "Bader charges", "method": {"name": "r²SCAN, with Bader's analysis of the density", "program": "our DFT code", "known_error": "In our tests on over 100 crystals, our DFT code's and VASP's mean charges of an element differed by 0.01 e in the median, and by about 0.3 e at most, in perchlorates, where our DFT code's match a calculation with all the electrons."}, "notes": ["Sites are numbered by element in the order of the structure's list, and are given only where an element's atoms differ by 0.05 e or more.", "A Bader charge is not an oxidation state: in a salt it's usually smaller, and in an alloy it also counts how the atoms share the space.", "Our own script averages the atoms' charges, and gives any maximum of the density on a bond between two like atoms of a non-metal or metalloid to those atoms.", "Electrons between the atoms, as in an electride, count as an atom's unless the density has a maximum there.", "The values leave out spin–orbit coupling."], "caution": "The crystal's structure or ground state is in some doubt; see the notes after the results.", "values": {"mean_charges_e": {"Zr": 1.13, "Ta": 0.48, "Zn": -1.0}, "charges_of_unlike_sites_e": {"Zn1": -1.1, "Zn2": -0.83, "Zn3": -1.11}, "mean_basin_volumes_Å3": {"Zr": 16.6, "Ta": 17.9, "Zn": 18.8}}, "structure": {"cell": {"a": 3.351, "c": 15.862}, "sites": [["Zr", "2g", 0, 0, 0.1901], ["Zr", "2g", 0, 0, 0.3962], ["Ta", "1a", 0, 0, 0], ["Zn", "1d", 0.5, 0.5, 0.5], ["Zn", "2h", 0.5, 0.5, 0.0883], ["Zn", "2h", 0.5, 0.5, 0.2929]], "relaxed_in": "r²SCAN", "starting_structure": "a calculated one from the Alexandria database"}, "ground_state": {"method": "r²SCAN", "program": "our DFT code", "energy_above_hull_meV_per_atom": 89, "magnetic_order": "antiferromagnetic"}, "notes_on_the_results": {"notes": ["The remaining notes are on the crystal's structure and ground state.", "Only some starts reach its moments, and DFT often gives such a metal moments that the real one lacks, so this one's may not be real."]}, "run_times": {"this_property": ["Our DFT code, r²SCAN single point with Bader charges (20 atoms, 256 k-points, spin-polarised): 52 s on 16 vCPUs (AMD EPYC)."]}}